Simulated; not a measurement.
{"formula": "BaRuZn2Ge", "space_group": "P4/mmm", "property": "Bader charges", "method": {"name": "r²SCAN, with Bader's analysis of the density", "program": "our DFT code", "known_error": "In our tests on over 100 crystals, our DFT code's and VASP's mean charges of an element differed by 0.01 e in the median, and by about 0.3 e at most, in perchlorates, where our DFT code's match a calculation with all the electrons."}, "notes": ["A Bader charge is not an oxidation state: in a salt it's usually smaller, and in an alloy it also counts how the atoms share the space.", "Our own script averages the atoms' charges, and gives any maximum of the density on a bond between two like atoms of a non-metal or metalloid to those atoms.", "Electrons between the atoms, as in an electride, count as an atom's unless the density has a maximum there."], "values": {"mean_charges_e": {"Ba": 1.26, "Ru": -0.86, "Zn": -0.03, "Ge": -0.34}, "mean_basin_volumes_Å3": {"Ba": 27.1, "Ru": 21.7, "Zn": 20.2, "Ge": 24.5}}, "structure": {"cell": {"a": 4.918, "c": 4.698}, "sites": [["Ba", "1a", 0, 0, 0], ["Ru", "1d", 0.5, 0.5, 0.5], ["Zn", "2e", 0, 0.5, 0.5], ["Ge", "1c", 0.5, 0.5, 0]], "relaxed_in": "r²SCAN", "starting_structure": "a calculated one from the Alexandria database"}, "ground_state": {"method": "r²SCAN", "program": "our DFT code", "energy_above_hull_meV_per_atom": 35, "magnetic_order": "none"}, "run_times": {"this_property": ["Our DFT code, r²SCAN single point with Bader charges (5 atoms, 768 k-points): 17 s on 4 vCPUs (AMD EPYC)."]}}